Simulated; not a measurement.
{"formula": "ZrPd4Zn2In", "space_group": "P4/mmm", "property": "orbital make-up of the electronic states", "method": {"name": "r²SCAN, with Löwdin's projections of the states", "program": "our DFT code", "known_error": "In our tests on 61 crystals, our DFT code and VASP agreed within 0.05 eV on a centre and 1 point on a share nine times in ten, but another choice of orbitals often changes a share by 10 to 60% of itself, and typically moves a centre by 0.1 eV, or by 0.3 for an early metal's d and 0.7 for a metal's p."}, "notes": ["Our DFT code projects the states on free atoms' orbitals, made orthogonal by Löwdin's method, and our own script averages over energy, so counts and shares are approximate.", "A shell's centre is the mean energy of the middle 80% of its filled states, over all its element's atoms, and its marks are the means around their 10% and 90% points. Its count includes its share of the bonds, so a formally empty shell has one too.", "In our tests against measurement (in arXiv:1505.05245 and arXiv:2007.11150), r²SCAN put the d states of Zn and Cd 1.6 to 3.2 eV too high.", "Energies are from the Fermi level, and states are counted down to −12 eV, or −17 for Zr 4d, Zn 3d, In 5s and In 5p. A shell may have gaps between its marks, so its centre is a mean and needn't be a level. Weight in a distant band can pull a mark far out, and the centre too.", "Densities of states are of both spins, and are converged to about 5%, except beside narrow peaks and in dips. Those at the Fermi level are averaged over about 0.1 eV, so beside a steep edge they take in its tail.", "The rest of the states lies in shells that aren't named, such as most elements' outer s, or in no orbital, as between the atoms. Most metals' empty p shells aren't projected on, so their neighbours' counts and shares take in part of that weight.", "These states are calculated without spin–orbit coupling, which would split In 5p."], "structure": {"cell": {"a": 4.613, "c": 6.025}, "sites": [["Zr", "1a", 0, 0, 0], ["Pd", "4i", 0, 0.5, 0.2543], ["Zn", "1b", 0, 0, 0.5], ["Zn", "1c", 0.5, 0.5, 0], ["In", "1d", 0.5, 0.5, 0.5]], "relaxed_in": "r²SCAN", "starting_structure": "a calculated one from the Open Quantum Materials Database"}, "values": {"filled_shells": {"Zr 4d": {"electrons_per_atom": 3.0, "centre_eV": -2.96, "lower_mark_eV": -5.7, "upper_mark_eV": -0.3}, "Pd 4d": {"electrons_per_atom": 9.4, "centre_eV": -3.59, "lower_mark_eV": -5.1, "upper_mark_eV": -2.3}, "Zn 3d": {"electrons_per_atom": 10.0, "centre_eV": -7.5, "lower_mark_eV": -7.7, "upper_mark_eV": -7.0}, "In 5s": {"electrons_per_atom": 1.2, "centre_eV": -6.79, "lower_mark_eV": -8.8, "upper_mark_eV": -2.2}, "In 5p": {"electrons_per_atom": 2.6, "centre_eV": -3.7, "lower_mark_eV": -6.9, "upper_mark_eV": -0.6}}, "states_at_the_fermi_level_per_eV_per_atom": 0.42, "mean_states_per_eV_per_atom_in_ranges_from_the_fermi_level": {"−1.5 to 0 eV": 0.38, "−0.3 to 0 eV": 0.45, "0 to 0.3 eV": 0.41, "0 to 1.5 eV": 0.41}, "shares_at_the_fermi_level_percent": {"Zr 4d": 30, "Pd 4d": 24, "In 5p": 11, "In 5s": 2, "the rest": 32}, "states_at_the_fermi_level_per_eV_per_atom_of_its_element": {"Zr 4d": 0.99, "Pd 4d": 0.2, "Zn 3d": 0.007, "In 5s": 0.082, "In 5p": 0.38}}, "ground_state": {"method": "r²SCAN", "program": "our DFT code", "energy_above_hull_meV_per_atom": 75, "magnetic_order": "none"}, "notes_on_the_results": {"notes": ["Within 1.5 eV of the Fermi level the density of states, per eV and atom and averaged over about 0.1 eV, is highest (0.65) at +0.50 eV. It stays above half of that from −1.18 to +0.78 eV. Within 1.5 eV of the Fermi level it is lowest (0.20) at the lower end of that range."]}, "run_times": {"this_property": ["Our DFT code, r²SCAN single point with density of states (8 atoms, 384 k-points, 2,156-point k-mesh for the density of states): 43 s on 4 vCPUs (AMD EPYC)."]}}